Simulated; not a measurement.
{"formula": "Mg5CoO6", "space_group": "C2/m", "property": "surface energy and band edges", "of": {"face": "(1 0 -1)", "termination": "Mg5CoO6, with Mg5CoO6 at 2.11 Å beneath it as cut"}, "method": {"name": "r²SCAN+U (U = 2.3 eV on Co) on a slab", "program": "dft", "known_error": "Magnets with a gap are untested, and on ten faces of other crystals ionisation energies were on average 0.8 eV too low in r²SCAN and 0.4 eV off in HSE06, and up to 1.7 and 1.1 too low. No slab in those tests had a U."}, "notes": ["The slab was started in the crystal's magnetic order, and no other was tried at the face.", "The moments are sizes, for each element's outermost atoms, however deep those lie. Each is within a sphere whose radius is about 0.4 of its atom's shortest bond, so a change in that bond at the face changes the value by that alone.", "The cut breaks 18.8 Mg–O (2.08 to 2.11 Å) and 3.8 Co–O (2.14 Å) bonds per nm², for the two new faces together.", "In the slab's middle, the orbitals that have a U started from the crystal's own filling. Near its faces they went on from a thinner slab's, which had started from that too. The free atoms were slightly shaken. The outer ions' other fillings weren't searched, and one may lie lower.", "The slab is bare and stoichiometric. A learned potential (PET-OMat) chose its cut and starting positions, from which r²SCAN+U relaxed it, with its middle held. A reconstruction may have been missed.", "The remaining notes are on the crystal's structure and ground state.", "In our tests on oxides, the gap in r²SCAN with a U missed measured ones by 0.5 eV on average, and was about as often too wide as too narrow.", "r²SCAN+U can choose the wrong magnetic order, or give one to a crystal that really has none."], "structure": {"cell": {"a": 5.159, "b": 8.944, "c": 5.165, "beta": 109.53}, "sites": [["Mg", "2a", 0, 0, 0], ["Mg", "4g", 0, 0.3346, 0], ["Mg", "4h", 0, 0.1674, 0.5], ["Co", "2d", 0, 0.5, 0.5], ["O", "4i", 0.2467, 0, 0.7537], ["O", "8j", 0.2473, 0.1688, 0.2478]], "relaxed_in": "r²SCAN+U (U = 2.3 eV on Co)", "starting_structure": "a calculated one from the Alexandria database", "slab": {"atoms": 192, "thickness_A": 16.9, "surface_cell": {"a": 8.94, "b": 11.91, "gamma": 90.0}}}, "values": {"surface_energy_J_per_m2": 1.07, "ionisation_energy_eV": 4.7, "electron_affinity_eV": 1.25, "gap_at_face_eV": 3.44, "tensile_surface_stress_averaged_over_directions_N_per_m": 3.6, "outer_atoms_move_out_from_slab_middle_A": {"O": 0.02, "Mg": -0.03, "Co": 0.0}, "moment_within_spheres_of_topmost_atoms_μB": {"Co": 2.59}, "their_moment_within_spheres_in_the_crystal_μB": {"Co": 2.61}}, "ground_state": {"method": "r²SCAN+U", "program": "dft", "energy_above_hull_meV_per_atom": 2, "magnetic_order": "antiferromagnetic"}, "notes_on_the_results": {"notes": ["A calculation of the band edges in HSE06 failed."]}, "run_times": {"this_property": ["The learned potential PET-OMat, first guess at the structure, which DFT may not use (24 atoms): 9 s on 4 vCPUs (AMD EPYC).", "The learned potential PET-OMat, screening and relaxations of candidate slabs, 5 runs: from 8 s (at most 96 atoms) to 3.4 min (at most 200 atoms, 10 faces) on 16 vCPUs, summing to 7.2 min.", "r²SCAN+U relaxation in a fixed cell, 9 runs (spin-polarised): from 45 s (24 atoms, 72 k-points, 5 steps) to 24 min (144 atoms, 8 k-points, cell with vacuum, 6 steps) on 16 vCPUs (Intel Xeon), summing to 74 min.", "r²SCAN+U single point, 12 runs (spin-polarised): from 15 s (24 atoms, 72 k-points) to 7.3 min (192 atoms, 6 k-points, cell with vacuum) on 16 vCPUs, summing to 33 min.", "r²SCAN+U single point with band energies, 3 runs (spin-polarised, cell with vacuum): from 14 min (144 atoms, 8 k-points, bands at 22 k-points) to 31 min (192 atoms, 6 k-points, bands at 17 k-points) on 16 vCPUs (Intel Xeon), summing to 65 min.", "r²SCAN+U single point with band energies, 2 runs (24 atoms, bands at 1 k-point, spin-polarised): 13 s (30 k-points) and 13 s (32 k-points) on 4 vCPUs (Intel Xeon).", "HSE06 single point with band energies (24 atoms, 30 k-points, bands at 3 k-points, spin-polarised): 66 s on 16 vCPUs (Intel Xeon).", "HSE06 single point, 2 runs (spin-polarised, cell with vacuum): 3.1 h (120 atoms, 2 k-points) and 3.2 h (96 atoms, 3 k-points) on 32 vCPUs (Intel Xeon).", "HSE06 single point, out of memory (120 atoms, 4 k-points, spin-polarised, cell with vacuum): 41 s on 16 vCPUs (AMD EPYC).", "Together these used 248 vCPU-hours.", "These runs were for 3 cuts of its faces together."]}}